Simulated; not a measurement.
{"formula": "Ga8SbAs7", "space_group": "F-43m", "property": "point defect", "of": {"defect": "Si on Ga's site", "site": ["Ga", "16e", 0.1295, 0.1295, 0.1295]}, "method": {"name": "HSE06 supercell at one k-point, with the atoms relaxed from where r²SCAN left them after a search in PBEsol, and corrected for its size, with r²SCAN's changes of energy in a larger supercell of 128 atoms", "program": "VASP 6.6.1, with our DFT code for the band gap and the permittivities, and pydefect 0.10.1 for the correction", "known_error": "Twenty donors' levels were 0.13 eV from measured ones on average, but the eight deeper than 0.1 eV were 0.3 off and the worst 1.2; those tests had no larger supercell and no relaxation in the hybrid."}, "notes": ["Only the nearest neighbours are listed, so longer bonds may be left out. An element's sites are numbered in the order in which the structure lists them.", "A shallow level's depth isn't the hybrid's own, since the model takes its mass and permittivity from the study in r²SCAN.", "The remaining notes are on the crystal's structure and ground state.", "With spin–orbit coupling a gap in r²SCAN is usually too narrow, so it needn't be nearer the real one than the gap without."], "caution": "Some of these results are doubtful; see the notes after them.", "values": {"host_band_gap_eV": 0.91, "stable_charges": [1, 0], "transition_levels": [{"charges": "+1/0", "above_valence_band_eV": 0.91, "below_conduction_band_eV": 0.0, "kind": "shallow donor"}]}, "structure": {"cell": {"a": 11.455}, "sites": [["Ga", "16e", 0.1295, 0.1295, 0.1295], ["Ga", "16e", 0.6247, 0.6247, 0.6247], ["Sb", "4a", 0, 0, 0], ["As", "4b", 0.5, 0.5, 0.5], ["As", "24g", 0.0001, 0.25, 0.25]], "relaxed_in": "r²SCAN", "starting_structure": "an ordered model of a disordered alloy, made by putting other elements into a structure from the Materials Project or the Crystallography Open Database and relaxing it with the learned potential PET-OMat"}, "ground_state": {"method": "r²SCAN", "program": "our DFT code", "energy_above_hull_meV_per_atom": 18, "magnetic_order": "none"}, "notes_on_the_results": {"notes": ["Charges from +1 to −1 were calculated, in a supercell of 64 atoms whose images lie 11.5 Å apart. There, at one mean-value k-point, away from Γ, VASP relaxed 20 defect structures with PBEsol, and then, with r²SCAN, the best at each charge that the defect held. A relaxation stops, often at its first step in the second functional, once it is predicted to gain under 4 meV more in the first or 8 meV in the second, and that gain is counted. One that runs out of steps may have up to 50 meV left. The size correction (after Kumagai and Oba) uses a static permittivity of 13.2, from our DFT code's perturbation theory with r²SCAN. That functional gives this crystal a direct gap of only 0.55 eV, so the permittivity is a rough one, from a coarse k-mesh that avoids the points of high symmetry. Each of two sites of Ga had its own search through the charges. The numbers here are for the site Ga1, on which the defect costs least in r²SCAN, to within 0.05 eV, at a charge of +1.", "VASP then relaxed the perfect cell and three of the defect's structures in HSE06, on the same lattice. The perfect cell's atoms hardly moved. The valence-band top is the perfect cell's highest level, moved by r²SCAN's step from its k-point to the true top, and the gap of 0.9 eV is HSE06's by our DFT code. These values leave out spin–orbit coupling, which narrows the ground state's gap by 0.14 eV.", "With r²SCAN, VASP also relaxed the states that are stable or nearly so in a larger supercell, of 128 atoms whose images lie 16.2 Å apart, and corrected them likewise. That changed their energies by 0.00 eV at +1. HSE06 wasn't run in that cell, and its energies at those charges are given the same changes.", "As the Fermi level rises through the gap, the defect's charge goes from +1 to 0. (+1/0) is shallow: no deeper state of its electron was found, and a hydrogen-like model with a calculated band mass of 0.07 free-electron masses binds it by under 0.01 eV. No negative state was found to be stable in the gap.", "Counting from the valence-band top, the study from r²SCAN's energies, in the same gap, has (+1/0) shallow, under 0.01 eV from the conduction-band bottom by a hydrogen-like model.", "At a charge of +1, it has 3 As at 2.40 Å and 1 Sb at 2.54 Å, where Ga had 3 As at 2.45 Å and 1 Sb at 2.57 Å.", "In HSE06 some of the charge is in a band at a charge of 0, so that state is left out.", "The defect's own relaxation in HSE06 gained 0.00 eV at +1 and 0.02 eV at −1.", "The levels on the other site are only for information, and are from r²SCAN's energies in the first supercell, counted from HSE06's valence-band top. On Ga2 it costs 0.26 eV more in mid-gap, and has (+1/0) shallow, under 0.01 eV from the conduction-band bottom by a hydrogen-like model.", "These further numbers aren't settled. A state at a charge of 0 isn't counted, since some of the charge is in a band. If it is counted, then by HSE06's own states, at +1, 0 and −1, (+1/0) lies 0.46 eV inside the conduction band. The energy of so spread an electron depends on the cell. At its one k-point, the perfect crystal's lowest empty level lies 0.73 eV above the conduction-band bottom, and the electron gains up to 0.09 eV by exchange with itself.", "The remaining notes are on the crystal's structure and ground state.", "Without spin–orbit coupling, a narrow gap in r²SCAN of a compound of Sb, Te, Hg or Tl can be too wide as well as too narrow."]}, "run_times": {"this_property": ["Our DFT code, r²SCAN single point (16 atoms, 3×3×3 k-mesh): 9 s on 4 vCPUs (Intel Xeon Platinum 8488C).", "Our DFT code, HSE06 single point (16 atoms, 4×4×4 k-mesh): 40 s on 16 vCPUs (AMD EPYC).", "Our DFT code, r²SCAN single point with band energies (16 atoms, 4×4×4 k-mesh, bands at 4 k-points): 15 s on 4 vCPUs (Intel Xeon 6975P-C).", "Our DFT code, r²SCAN DFPT permittivity and Born charges with their ground state (16 atoms, 3×3×3 k-mesh): 7.4 min on 4 vCPUs (Intel Xeon Platinum 8175M).", "Our DFT code, r²SCAN DFPT Γ-point phonons with their ground state (16 atoms, 3×3×3 k-mesh): 15 min on 16 vCPUs (AMD EPYC).", "pydefect, finite-size charge corrections, 21 runs: 2 to 3 s each on 4 vCPUs (AMD EPYC), summing to 47 s.", "Its runs, timed or not, include those on the perfect crystal, and the semilocal search for the defect's structures."]}}